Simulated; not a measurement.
{"material": "amorphous Si₂₅Ge₂₃Te₅₂", "family": "selector and phase-change alloys", "design": {"base": "Te", "second": "Ge", "second_percent": 23, "third": "Si", "third_percent": 25, "fourth": null, "fourth_percent": 0}, "nominal_atomic_percent": {"Ge": 23.0, "Si": 25.0, "Te": 52.0}, "method": "One cell of this glass, which learned potentials quenched from the melt and DFT then relaxed. One cell's values scatter about the glass's. The melts were cooled under a load, which was chosen to bring six trial glasses near their measured densities. So fast a quench leaves more disorder than a real glass has, and the composition may really crystallise or unmix. VASP then calculated the cells in r²SCAN+rVV10 at one k-point, without spin. A cell counts as relaxed if no force is over 0.15 eV/Å. A learned potential proposes how the ions follow a strain or a field, and directions in which it slides are pinned. That can leave one cell's modulus a fifth too high. The moduli are Voigt's averages, an upper bound. Neighbours are counted within 0.4 Å of the sum of their covalent radii but not across four-membered rings, and their means are over the atoms. The mean bond length averages each kind of bond's median. The formation energy is from the elements' crystals and molecules, whose runs had their own cutoff and k-meshes, with no correction. The electrons' responses are plain r²SCAN's. The spectrum is of independent electrons on a finer mesh, with the empty bands raised by HSE06's shift. Tauc's line is fitted where α is 100,000 to 400,000 per cm. The index is at 1550 nm, from that spectrum alone. The index leaves out the defects' absorption, below the Tauc gap or under 0.25 eV in r²SCAN. A nearly gapless cell's index can be a fifth from the others'.", "check_against_measurements": {"summary": "Against measurements on chalcogenide films and glasses, this method's mean error, and its root-mean-square error in a change, were: density 3% low and 4% (32 cases, and 1 with no value); Young's modulus 14% low and 20% (32 cases); index 7% high and 11% (18 cases); dielectric constant κ 4% high and 24% (8 cases, and 2 with no value); Tauc gap 22% low and 29% (27 cases). Over amorphous materials of all sorts, they were 1% high and 2% for 50 bond lengths, and 1% high and 13% for 53 coordination numbers. Between like materials the Tauc gap did no better than predicting no change. There were too few cases to judge dielectric constant κ. No formation energy or thermal conductivity was compared.", "properties": {"density": {"bar": "met", "least_change_taken_as_resolved": "10%"}, "Young's modulus": {"bar": "missed, with an error in a change of 20%, against a bar of 13% and 44% for predicting no change", "least_change_taken_as_resolved": "22%"}, "refractive index": {"bar": "missed, with an error in a change of 11%, against a bar of 3.5% and 22% for predicting no change", "least_change_taken_as_resolved": "13%"}, "mean bond length": {"bar": "missed, with an error in a change of 2.7% among films, against a bar of 2% and 22% for predicting no change", "least_change_taken_as_resolved": "4%"}, "mean coordination number": {"bar": "missed, with an error in a change of 13% (15% among films), against a bar of 10% and 69% for predicting no change", "least_change_taken_as_resolved": "17%"}}, "failed": {"Tauc gap, between like materials": "an error in a change of 29%, against a bar of 9% and 24% for predicting no change"}}, "atoms_in_the_cell": {"Ge": 23, "Si": 25, "Te": 52}, "density_g_per_cm3": 4.796, "youngs_modulus_gpa": 26.913, "mean_coordination": 2.96, "mean_bond_length_angstrom": 2.59, "formation_energy_ev_per_atom": 0.056, "static_dielectric_constant": 20.198, "refractive_index": 4.005, "tauc_gap_ev": 0.673, "bulk_modulus_gpa": 21.841, "shear_modulus_gpa": 10.394, "electronic_dielectric_constant": 12.729, "hse06_gap_between_levels_at_gamma_ev": 0.869, "failures": [], "structure_from_the_learned_potential": {"cubic_cell_side_angstrom": 14.67, "positions_angstrom": {"Ge": [[2.472, 13.244, 7.514], [10.357, 4.837, 2.596], [3.617, 3.806, 10.488], [13.096, 10.516, 6.826], [4.957, 8.715, 10.108], [10.177, 8.41, 5.671], [13.032, 5.04, 11.754], [6.254, 10.464, 1.658], [2.386, 5.547, 3.558], [9.515, 11.035, 11.444], [12.711, 8.259, 5.756], [1.593, 5.222, 0.03], [3.69, 9.911, 13.458], [0.099, 3.144, 10.514], [6.579, 5.795, 2.764], [1.272, 3.872, 7.159], [0.129, 14.269, 7.205], [11.672, 2.984, 12.624], [6.913, 8.38, 5.539], [13.052, 5.228, 2.389], [5.541, 0.919, 8.374], [7.508, 9.933, 12.74], [5.228, 5.06, 6.961]], "Si": [[7.131, 1.938, 4.814], [9.344, 0.061, 7.328], [2.577, 0.748, 14.0], [8.48, 1.725, 0.945], [10.325, 9.819, 9.498], [14.316, 7.206, 3.15], [8.317, 8.711, 8.973], [10.999, 0.957, 3.743], [10.965, 13.48, 8.551], [7.947, 3.427, 14.072], [14.652, 8.712, 13.214], [12.514, 2.063, 5.233], [0.01, 10.175, 8.573], [12.981, 9.675, 11.881], [9.332, 12.988, 1.786], [5.11, 1.32, 6.057], [12.87, 0.223, 8.657], [11.036, 11.251, 7.782], [12.107, 2.14, 7.55], [9.047, 0.532, 5.028], [5.602, 3.471, 13.879], [10.468, 2.442, 1.985], [2.164, 11.586, 14.357], [12.001, 8.326, 10.265], [3.174, 12.562, 1.535]], "Te": [[8.61, 5.609, 0.384], [12.257, 1.864, 0.27], [11.629, 13.33, 2.774], [13.923, 12.525, 5.417], [7.236, 13.644, 8.094], [3.123, 5.786, 8.617], [8.874, 10.54, 1.366], [4.81, 6.87, 4.948], [3.837, 13.925, 5.304], [6.136, 3.01, 9.731], [1.865, 1.907, 8.922], [5.239, 8.434, 0.354], [0.74, 6.74, 5.376], [2.309, 0.246, 1.824], [2.166, 8.342, 12.011], [13.235, 4.229, 8.343], [4.965, 1.107, 13.154], [8.767, 14.24, 14.351], [9.647, 2.461, 8.084], [1.118, 2.621, 13.251], [12.736, 9.153, 3.235], [14.196, 7.712, 9.074], [3.744, 3.315, 5.458], [2.79, 10.945, 3.443], [10.136, 13.568, 10.936], [14.038, 11.583, 10.58], [4.857, 3.733, 1.668], [7.982, 4.305, 4.567], [5.475, 10.614, 4.15], [1.776, 7.543, 1.829], [12.175, 4.539, 4.887], [9.377, 10.948, 5.872], [8.802, 7.666, 3.564], [7.383, 7.675, 11.102], [8.674, 6.846, 7.317], [0.314, 1.467, 5.281], [0.032, 10.46, 0.397], [10.789, 6.339, 11.143], [11.23, 10.538, 13.417], [5.225, 11.015, 11.626], [6.319, 10.023, 8.146], [1.834, 13.391, 12.646], [3.964, 13.871, 9.559], [0.623, 3.781, 2.221], [13.185, 1.001, 11.116], [4.635, 5.401, 12.697], [7.723, 13.426, 3.741], [9.129, 2.8, 11.913], [13.748, 6.426, 14.102], [2.385, 10.545, 7.756], [5.51, 12.713, 0.598], [6.317, 1.237, 2.422]]}}, "structure_relaxed_by_dft": {"cubic_cell_side_angstrom": 14.611, "positions_angstrom": {"Ge": [[2.365, 13.242, 7.715], [10.604, 5.062, 2.09], [3.655, 4.013, 10.353], [13.057, 10.508, 6.879], [4.758, 8.212, 9.899], [10.312, 8.338, 5.495], [13.015, 5.123, 11.681], [6.302, 10.263, 1.771], [2.447, 5.576, 3.412], [9.326, 10.785, 11.336], [12.799, 8.274, 5.757], [1.257, 5.334, 14.527], [3.742, 9.704, 13.408], [0.194, 3.043, 10.579], [6.639, 5.805, 2.843], [0.977, 3.811, 6.88], [0.035, 14.22, 7.323], [11.604, 3.056, 12.533], [6.92, 8.445, 5.499], [13.081, 5.44, 2.721], [5.446, 0.948, 8.402], [7.409, 9.493, 12.564], [5.415, 5.048, 6.78]], "Si": [[6.94, 1.856, 4.85], [9.199, 0.014, 7.346], [2.728, 0.652, 13.972], [8.4, 1.833, 0.999], [10.209, 9.675, 9.382], [14.37, 7.507, 3.115], [8.287, 8.437, 8.828], [10.823, 1.118, 3.857], [10.821, 13.359, 8.546], [7.994, 3.469, 13.958], [14.484, 8.667, 13.158], [12.371, 2.181, 5.327], [0.006, 10.157, 8.636], [12.843, 9.602, 11.787], [9.293, 12.988, 1.836], [4.925, 1.319, 6.098], [12.688, 0.193, 8.716], [10.917, 11.156, 7.723], [11.935, 2.127, 7.633], [8.891, 0.525, 5.085], [5.633, 3.583, 13.824], [10.305, 2.615, 2.106], [2.25, 11.405, 14.342], [11.93, 8.248, 10.134], [3.215, 12.385, 1.593]], "Te": [[9.012, 5.683, 14.585], [12.185, 2.221, 0.377], [11.542, 13.469, 2.896], [13.912, 12.513, 5.462], [7.065, 13.539, 8.078], [3.471, 6.073, 8.484], [8.952, 10.479, 1.53], [4.881, 6.878, 4.744], [3.588, 13.883, 5.423], [6.16, 3.128, 9.588], [2.0, 2.136, 8.745], [5.35, 8.172, 0.373], [1.013, 7.01, 5.231], [2.357, 0.147, 1.845], [2.068, 8.241, 11.962], [13.126, 4.157, 8.476], [5.089, 1.177, 13.097], [8.822, 14.302, 14.339], [9.473, 2.435, 8.093], [1.211, 2.474, 13.268], [12.797, 9.43, 3.291], [14.18, 7.66, 8.994], [3.654, 3.375, 5.455], [2.83, 10.668, 3.43], [9.928, 13.342, 10.894], [13.975, 11.565, 10.641], [4.844, 3.73, 1.648], [7.895, 4.149, 4.63], [5.452, 10.716, 4.274], [1.834, 7.531, 1.61], [12.13, 4.683, 5.082], [9.329, 10.853, 5.773], [9.302, 7.258, 3.242], [7.221, 7.213, 10.785], [8.8, 6.716, 7.059], [0.254, 1.519, 5.39], [14.595, 10.505, 0.305], [10.703, 6.237, 10.935], [11.027, 10.284, 13.326], [5.286, 10.868, 11.644], [6.197, 9.633, 7.942], [1.999, 13.22, 12.632], [3.855, 13.96, 9.738], [0.486, 3.842, 2.21], [13.171, 0.909, 11.172], [4.526, 5.552, 12.785], [7.623, 13.406, 3.705], [9.069, 2.631, 11.814], [13.352, 6.553, 14.124], [2.355, 10.563, 7.79], [5.568, 12.534, 0.729], [6.215, 1.244, 2.393]]}}, "run_times": ["melt and quench on a learned NEP in LAMMPS, and an anneal on PET-MAD-S 1.6, 6 runs (100 atoms): 1,229 to 1,580 s each on 4 vCPUs (AMD EPYC).", "r²SCAN+rVV10 relaxation in VASP, 6 runs (100 atoms): 597 to 1,730 s each on 16 vCPUs (AMD EPYC).", "r²SCAN response to a field in VASP, 3 runs (100 atoms): 1,087 to 6,137 s each on 16 vCPUs (AMD EPYC, Intel Xeon).", "r²SCAN+rVV10 force constants in VASP, 3 runs (100 atoms): 604 to 1,186 s each on 16 vCPUs (AMD EPYC).", "r²SCAN+rVV10 elastic constants in VASP, 6 runs (100 atoms): 767 to 1,756 s each on 16 vCPUs (AMD EPYC, Intel Xeon).", "HSE06 levels in VASP, 4 runs (100 atoms): 194 to 283 s each on 16 vCPUs (AMD EPYC).", "r²SCAN optical spectrum in VASP, 4 runs (100 atoms): 421 to 992 s each on 16 vCPUs (AMD EPYC, Intel Xeon).", "r²SCAN response to a field in VASP, with no result: 125 s on 16 vCPUs (AMD EPYC)."]}